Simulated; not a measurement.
{"formula": "Mg2ScNb3N6", "space_group": "C2/m", "property": "band gap", "method": {"name": "HSE06, without phonons or spin–orbit coupling", "program": "dft", "known_error": "In our tests HSE06 closed several narrow gaps, of up to 0.3 eV, and an optical one of 0.75 eV. A zero can also be false where the real crystal has a lower symmetry."}, "notes": ["The calculation keeps the crystal's symmetry, so it could miss a gap that needs orbitals or charges to order, or atoms to pair."], "values": {"band_gap_eV": 0.0}, "structure": {"cell": {"a": 5.325, "b": 9.212, "c": 5.469, "beta": 108.73}, "sites": [["Mg", "4g", 0, 0.3345, 0], ["Sc", "2a", 0, 0, 0], ["Nb", "2d", 0, 0.5, 0.5], ["Nb", "4h", 0, 0.1755, 0.5], ["N", "4i", 0.2495, 0, 0.7399], ["N", "8j", 0.25, 0.3312, 0.7495]], "relaxed_in": "r²SCAN", "starting_structure": "a calculated one from the Alexandria database"}, "ground_state": {"method": "r²SCAN", "program": "dft", "energy_above_hull_meV_per_atom": 95, "band_gap_eV": 0.0, "magnetic_order": "none"}, "run_times": {"this_property": ["HSE06 single point with band energies (12 atoms, 5×5×5 k-mesh, bands at 13 k-points): 20 s on 16 vCPUs (AMD EPYC).", "HSE06 single point (12 atoms, 5×5×5 k-mesh): 14 s on 16 vCPUs (AMD EPYC).", "Together these used 9.1 vCPU-minutes."]}}